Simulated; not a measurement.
{"series": "The resistivity of P in place of an atom in conductors for wiring", "what_changes": "the conductor, and the site in a compound", "about": "These values are gathered from the members' own records, and the series may have further members that aren't given here. A pair of members is compared in the methods that have both. The methods disagree on it if two put it in opposite orders, each by more than any stated margin, and it's otherwise too close to tell if one is within that margin. Signs are counted likewise. A percentage is null where the mean size is within the margin. Agreement between methods doesn't show that they're right.", "quantities": [{"quantity": "the added resistivity in the dilute limit, in µΩ·cm per at.%, as a mean over directions", "methods_and_checks": ["The cold residual resistivity of a lone relaxed defect, by plane-wave PAW DFT, with no spin–orbit coupling. This method passed its lab check on elemental metals. The main method differed from the measured residual resistivities of 67 solutes and vacancies, in 12 elemental metals, by 30% on average, where our limit for passing is 35%. The 6 vacancies were off by a factor of 1.6 on average (5 too high), and the 12 solutes in cobalt by a factor of 1.6 on average (11 too low). The worst was a magnetic solute, too low by a factor of 4.9 in r²SCAN, but within a quarter in three other functionals. The main method differed from 6 less certain values, among them Ru's only two, by a factor of 2.3 on average. We found no measurement for Rh, Ir or a compound."], "members": [{"member": "Cu: P on the Cu site", "r²SCAN": 6.75, "PBEsol": 6.52, "RPBE": 6.95, "LAK": 7.21}, {"member": "Al3Sc: P bound to a vacancy on the Sc site", "r²SCAN": 15.9, "PBEsol": 15.7, "RPBE": 16.2, "LAK": 16.0}, {"member": "Al3Sc: P on the Al site", "r²SCAN": 6.93, "PBEsol": 7.48, "RPBE": 10.3, "LAK": 6.9}, {"member": "CoSi2: P on the Co site", "r²SCAN": 9.98, "PBEsol": 9.94, "RPBE": 10.2, "LAK": 10.2}, {"member": "CoSi2: P on the Si site", "r²SCAN": 0.642, "PBEsol": 0.634, "RPBE": 0.662, "LAK": 0.668}, {"member": "CuAl2: P on the Al site", "note": "Another form lies within 0.04 eV, and may be the real one.", "r²SCAN": 5.33, "PBEsol": 4.67, "RPBE": 4.54, "LAK": 5.53}, {"member": "CuAl2: P on the Cu site", "r²SCAN": 5.97, "PBEsol": 5.31, "RPBE": 5.03, "LAK": 6.21}, {"member": "Ir: P on the Ir site", "note": "Spin–orbit coupling, which these values lack, raises the small cell's by 15%.", "r²SCAN": 4.87, "PBEsol": 4.82, "RPBE": 4.99, "LAK": 5.08}, {"member": "Mo: P on the Mo site", "r²SCAN": 6.83, "PBEsol": 6.26, "RPBE": 6.73, "LAK": 7.89}, {"member": "NiAl: P on the Al site", "r²SCAN": 2.78, "PBEsol": 2.74, "RPBE": 2.9, "LAK": 2.86}, {"member": "NiAl: P on the Ni site", "r²SCAN": 8.28, "PBEsol": 8.15, "RPBE": 8.37, "LAK": 8.52}, {"member": "NiSi: P on the Ni site", "note": "In r²SCAN it's only metastable, since the same atoms are 0.27 eV lower as a pair: P on one of Si's sites, near Si on the Ni site.", "r²SCAN": 31.6, "PBEsol": 30.8, "RPBE": 30.9, "LAK": 32.4}, {"member": "NiSi: P on the Si site", "r²SCAN": 2.47, "PBEsol": 2.4, "RPBE": 2.56, "LAK": 2.51}, {"member": "Rh: P on the Rh site", "r²SCAN": 3.74, "PBEsol": 3.8, "RPBE": 3.89, "LAK": 3.75}, {"member": "Ru: P on the Ru site", "r²SCAN": 8.28, "PBEsol": 8.28, "RPBE": 8.41, "LAK": 8.46}, {"member": "RuAl: P on the Al site", "r²SCAN": 1.8, "PBEsol": 1.69, "RPBE": 1.75, "LAK": 2.02}, {"member": "RuAl: P on the Ru site", "note": "In r²SCAN it's only metastable, since the same atoms are 1.38 eV lower as a pair: P on one of Al's sites, near Al on the Ru site.", "r²SCAN": 9.59, "PBEsol": 9.84, "RPBE": 9.99, "LAK": 9.38}, {"member": "Ta: P on the Ta site", "r²SCAN": 5.69, "PBEsol": 5.4, "RPBE": 5.77, "LAK": 6.32}, {"member": "TiSi2: P bound to a vacancy on the Ti site", "note": "In r²SCAN it's only metastable, since the same atoms are 0.42 eV lower as a pair: P on one of Si's sites, near Si on the Ti site.", "r²SCAN": 30.3, "PBEsol": 30.4, "RPBE": 29.8, "LAK": 29.4}, {"member": "TiSi2: P on the Si site", "r²SCAN": 1.62, "PBEsol": 1.55, "RPBE": 1.65, "LAK": 1.65}, {"member": "Al: P on the Al site", "r²SCAN": 2.44, "PBEsol": 1.95, "RPBE": 1.97, "LAK": 2.58}, {"member": "Co2Si: P on the Co site 4c (number 1)"}, {"member": "Co2Si: P on the Co site 4c (number 2)"}, {"member": "Co2Si: P on the Si site"}, {"member": "Co: P on the Co site"}, {"member": "Mo3Si: P on the Mo site", "r²SCAN": 15.0, "PBEsol": 15.1, "RPBE": 15.2, "LAK": 14.7}, {"member": "Mo3Si: P on the Si site", "r²SCAN": 0.434, "PBEsol": 0.435, "RPBE": 0.431, "LAK": 0.455}, {"member": "Nb: P on the Nb site", "r²SCAN": 5.1, "PBEsol": 4.89, "RPBE": 5.12, "LAK": 5.49}, {"member": "NbSi2: P bound to a vacancy on the Nb site", "note": "In r²SCAN it's only metastable, since the same atoms are 0.14 eV lower as a pair: P on one of Si's sites, near Si on the Nb site.", "r²SCAN": 65.8, "PBEsol": 63.5, "RPBE": 63.9, "LAK": 65.9}, {"member": "NbSi2: P on the Si site", "r²SCAN": 4.29, "PBEsol": 4.41, "RPBE": 4.38, "LAK": 4.36}, {"member": "Ni2Si: P on the Ni site 4c (number 1)", "note": "In r²SCAN it's only metastable, since the same atoms are 0.49 eV lower as a pair: P on one of Si's sites, near Si on the Ni site 4c (number 1).", "r²SCAN": 28.2, "PBEsol": 28.3, "RPBE": 28.5, "LAK": 28.8}, {"member": "Ni2Si: P on the Ni site 4c (number 2)", "note": "In r²SCAN it's only metastable, since the same atoms are 0.44 eV lower as a pair: P on one of Si's sites, near Si on the Ni site 4c (number 2).", "r²SCAN": 30.5, "PBEsol": 30.5, "RPBE": 30.7, "LAK": 31.5}, {"member": "Ni2Si: P on the Si site", "r²SCAN": 3.95, "PBEsol": 3.84, "RPBE": 3.97, "LAK": 4.29}, {"member": "NiSi2: P on the Ni site", "note": "By our own energies silicon separates from this compound before it reaches its exact composition. Even beside silicon, Ni would occupy more than 2% of the Si sites at 400 °C in r²SCAN and RPBE, though not in PBEsol, so the real crystal may never be dilute in its defects. In r²SCAN it's only metastable, since the same atoms are 0.16 eV lower as a pair: P on one of Si's sites, near Si on the Ni site.", "r²SCAN": 27.9, "PBEsol": 26.4, "RPBE": 24.3, "LAK": 28.1}, {"member": "NiSi2: P on the Si site", "note": "By our own energies silicon separates from this compound before it reaches its exact composition. Even beside silicon, Ni would occupy more than 2% of the Si sites at 400 °C in r²SCAN and RPBE, though not in PBEsol, so the real crystal may never be dilute in its defects.", "r²SCAN": 4.14, "PBEsol": 4.16, "RPBE": 4.21, "LAK": 4.28}, {"member": "TaSi2: P bound to a vacancy on the Ta site", "r²SCAN": 57.2, "PBEsol": 55.9, "RPBE": 55.3, "LAK": 55.3}, {"member": "TaSi2: P on the Si site", "r²SCAN": 4.33, "PBEsol": 4.3, "RPBE": 4.44, "LAK": 4.44}, {"member": "TiSi2 (C49): P bound to a vacancy on the Ti site", "r²SCAN": 40.5, "PBEsol": 38.2, "RPBE": 38.9, "LAK": 41.8}, {"member": "TiSi2 (C49): P on the Si site 4c (number 1)", "r²SCAN": 3.32, "PBEsol": 3.17, "RPBE": 3.18, "LAK": 3.49}, {"member": "TiSi2 (C49): P on the Si site 4c (number 2)", "note": "In RPBE the program warns that the defect's disturbance fills the supercell.", "r²SCAN": 3.78, "PBEsol": 3.37, "RPBE": 3.81, "LAK": 4.07}, {"member": "W: P on the W site", "note": "Spin–orbit coupling, which these values lack, raises the small cell's by 45%.", "r²SCAN": 10.3, "PBEsol": 9.22, "RPBE": 10.7, "LAK": 12.2}, {"member": "ZrSi2: P bound to a vacancy on the Zr site", "note": "In r²SCAN it's only metastable, since the same atoms are 0.11 eV lower as a pair: P on one of Si's sites, near Si on the Zr site. Another form lies within 0.04 eV, and may be the real one.", "r²SCAN": 31.7, "PBEsol": 29.6, "RPBE": 31.6, "LAK": 34.1}, {"member": "ZrSi2: P on the Si site 4c (number 1)", "r²SCAN": 3.56, "PBEsol": 3.19, "RPBE": 3.47, "LAK": 3.97}, {"member": "ZrSi2: P on the Si site 4c (number 2)", "r²SCAN": 6.6, "PBEsol": 5.39, "RPBE": 6.49, "LAK": 7.94}, {"member": "Ag: P on the Ag site", "r²SCAN": 8.7, "PBEsol": 8.62, "RPBE": 8.86, "LAK": 8.92}, {"member": "Au: P on the Au site", "r²SCAN": 9.71, "PBEsol": 9.57, "RPBE": 9.84, "LAK": 9.82}, {"member": "Ni: P on the Ni site"}, {"member": "Pd: P on the Pd site"}, {"member": "Pt: P bound to a vacancy on the Pt site"}, {"member": "V: P on the V site"}]}]}